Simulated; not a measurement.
{"formula": "Ag2HgGeSe2S2", "space_group": "C2", "property": "large polarons", "method": {"name": "r²SCAN+rVV10, by Fröhlich's model and Feynman's solution of it, from the band masses, the Born charges and the vibrations at Γ, with the response to a field in r²SCAN", "program": "dft", "known_error": "In our tests on six simple semiconductors and halides, the electrons' coupling lay within 20% of the value that follows from measurements in five (listed by Devreese, arXiv:cond-mat/0004497) and was half of it in CuCl (whose measured phonon we took from memory), and holes, edges of d or f bands and compounds of Pb, Bi or Po weren't tested."}, "notes": ["Spin–orbit coupling is left out. Where an edge is made of the levels of Hg or Se, other than s levels, it can change that carrier's mass severalfold, and the other values change with the mass.", "Masses are in electron masses, at the polar phonons' energy from each band edge, and α is the Fröhlich coupling. The model leaves out short-range forces, which can trap a carrier whatever its α.", "Here k is in the reciprocal vectors of the cell that is given.", "The remaining notes are on the crystal's structure and ground state.", "r²SCAN+rVV10 puts Cu's and Ag's filled d levels too high, so such a compound's gap is typically 0.6 to 1.1 eV too narrow, and can close."], "caution": "Some of these results are doubtful; see the notes after them.", "values": {"electron_frohlich_coupling": null, "electron_polaron_binding_meV": null, "electron_polaron_mass_m_e": null, "hole_frohlich_coupling": null, "hole_polaron_binding_meV": null, "hole_polaron_mass_m_e": null, "mean_longitudinal_polar_phonon_meV": null}, "structure": {"cell": {"a": 12.978, "b": 5.687, "c": 5.764, "beta": 115.45}, "sites": [["Ag", "4c", 0.2427, 0, 0.2915], ["Hg", "2a", 0, 0.3998, 0], ["Ge", "2b", 0, 0.9313, 0.5], ["Se", "4c", 0.1313, 0.1796, 0.829], ["S", "4c", 0.1072, 0.7241, 0.3598]], "relaxed_in": "r²SCAN+rVV10", "starting_structure": "a calculated one from the Open Quantum Materials Database"}, "ground_state": {"method": "r²SCAN+rVV10", "program": "dft", "energy_above_hull_meV_per_atom": 21, "magnetic_order": "none"}, "notes_on_the_results": {"notes": ["A polar vibration is so soft that the coupling depends on small errors in the forces. The lowest polar one lies at 23 cm⁻¹, and its kinetic energy is 46% Hg, 36% Ag and 15% Se. Adding (2.5 meV)² to the square of each vibration's energy changes the coupling by more than our limit of 8%.", "ε∞ is 8.83 and ε₀ is 15.0, and 1/ε∞ − 1/ε₀, as a mean over directions, is 0.0458. The longitudinal polar modes that screen most lie between 3 and 47 meV. One mean stands for them only roughly. Of all this, only ε∞ counts as a value.", "Electrons, at Γ: the conductivity mass is 0.12, and α uses ⟨√m⟩² = 0.12. Summed over the polar modes, α is 0.53, and with a mean phonon of 15 meV the length √(ħ/2mω) is 45.4 Å. The polaron is bound by 8.0 meV, and its mass is 0.13. None of these numbers for the electrons counts as a value, since they rest on that soft vibration.", "Holes, at Γ: the conductivity mass is 0.54, and α uses ⟨√m⟩² = 0.68. Summed over the polar modes, α is 1.26, and with a mean phonon of 15 meV the length √(ħ/2mω) is 19.2 Å. The polaron is bound by 19.4 meV, and its mass is 0.76. With the band's anisotropy, the coupling is taken to add to the polaron's mass as α = 1.83 would in a round band. By direction and band, the masses run from about 0.21 to 1.8 or more, so one mass stands for them only roughly. None of these numbers for the holes counts as a value, since they rest on that soft vibration, and since in r²SCAN+rVV10 another valley at a point near k = (0, 0.44, 0.5), or a flat stretch of the band, lies within 0.05 eV of their edge, and the model leaves that out.", "With so narrow a calculated gap, ε∞ and a light band's mass can be far off, and the polarons' values with them.", "The remaining notes are on the crystal's structure and ground state.", "The crystal's relaxation moved far from the starting structure."]}, "run_times": {"this_property": ["r²SCAN+rVV10 finite-difference Γ-point phonons with their ground state (8 atoms, 200 k-points): 3.1 min on 16 vCPUs (AMD EPYC).", "r²SCAN DFPT permittivity and Born charges with their ground state (8 atoms, 200 k-points, further k-points of its own for the field's response): 72 s on 16 vCPUs (AMD EPYC).", "r²SCAN+rVV10 single point with band energies (8 atoms, 128 k-points, bands at 105 k-points): 10 s on 16 vCPUs (AMD EPYC).", "r²SCAN+rVV10 single point with band energies, 3 runs (8 atoms, 128 k-points): from 22 s (bands at 8 k-points) to 24 s (bands at 15 k-points) on 4 vCPUs (AMD EPYC), summing to 70 s.", "Together these used 76 vCPU-minutes."]}}